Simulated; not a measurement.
{"property": "XPS core-level shifts at a defect", "host": "bixbyite Y₂O₃", "formula": "Y2O3", "space_group": "Ia-3", "defect": "F on a site of O next to Ge on a site of Y", "symbol": "F_O–Ge_Y(-2)", "charge": -2, "series": ["Core-level shifts of Ge in bixbyite Y₂O₃", "Core-level shifts of F in bixbyite Y₂O₃", "Core-level shifts of the host's atoms around a guest on a site of O next to Ge on a site of Y in bixbyite Y₂O₃"], "method": "Every value is calculated by DFT, and not measured, in the plane-wave PAW program VASP 6.6.1. The cell has 160 sites, on a lattice from r²SCAN in our DFT code, with one mean-value k-point, a cutoff of 410 eV, a finer grid for the density than usual and the PAW files F, Ge_d_GW, O and Y_sv. The start is the lowest state of this charge in an earlier search of many sites, shapes and spins, in r²SCAN and HSE06. Its relaxation is in the meta-GGA r²SCAN, as a closed shell. That state's bonds, charges and core levels are used to choose at most three atoms, within 5.5 Å of the defect. On that structure, r²SCAN, the screened hybrid HSE06 and the GGA PBEsol give each one's binding energy as the difference of two total energies (ΔSCF), without and with a whole core hole. Its electron leaves the cell, the valence electrons relax, and the atoms and the other core electrons are held. The hole has no spin, and there is no spin–orbit coupling. Such an energy holds a constant of the PAW file, so only its shift is given, from a reference in the same supercell. Our own code aligns each cell with the perfect one by its far atoms' core levels, and takes out the potential of a charged defect's images, as Kumagai and Oba's point charges (Phys. Rev. B 89, 195205) in the crystal's calculated static permittivity. Bader charges are from critic2, with the smooth valence density summed in the whole density's basins, so they can differ from all-electron ones. The warm-ups start from neutral atoms' density, which in a charged cell draws a harmless warning from VASP's mixer (BRMIX).", "definitions": "A positive shift is to a higher binding energy. It's that between two peaks of one sample, with one Fermi level, in the limit of few defects. A defect that moves the Fermi level also moves all the peaks together, which isn't counted. A charged defect's own potential is counted, with no screening by free carriers or by a nearby defect of the other sign. The initial-state part is from the Kohn–Sham core level in the ground state, and the screening part is the rest, which is negative where the electrons screen the hole better than at the reference. The final state is the one that an SCF with a closed shell reached, and there are no satellites, widths or intensities. Few atoms lie beside a dilute defect, so a shift doesn't show that its peak could be seen. A small v is a vacancy.", "lab_check": "This method missed its lab check, whose mark was a mean miss of 25%. On 36 shifts of a host's atom with one or two known bonds changed, r²SCAN's mean miss was 0.63 eV, or 56% of the measured shifts' mean size (59% in HSE06 and 52% in PBEsol). Of the 34 that were measured at 0.3 eV or more, it gave 33 the right sign and 1 almost no shift, but it gave the smaller shift of Si–H in silicon the wrong sign. All are lines of O, C, Si, Ge or As, so no metal's line was checked, and none was measured at a lone defect in a bulk crystal. They are of the same bond at a surface, at an interface or in a film, where its strain, screening and charge differ. Our shift was too large in 13 of the 14 where our defect was charged (mostly O–H), and too small in 15 of the 22 where it was neutral. On 6 shifts between two forms of a guest, mostly in heavily doped or implanted samples, r²SCAN's mean miss was 2.55 eV (89%), with every sign right. Most of that miss is from two shifts in SiO₂ between forms of opposite charge, which it made about 2.5 times too large.", "known_error": "In our tests in r²SCAN, a cell about twice as large moved 35 shifts at 16 charged defects by a mean 0.02 eV (1.5% of their mean size) and at most 0.08, and 12 shifts at 6 neutral ones by a mean 0.04 eV (6%) and at most 0.15, at a deep defect in silicon. A cutoff of 600 eV with harder PAW files for the light elements moved 20 shifts by a mean 0.01 eV (0.7%). Like atoms' core levels in the perfect cells differ by up to 0.04 eV, and mostly by under 0.01, so a shift of under 0.1 eV means little. Searching 61 defects again, with three times the random moves, found a lower state at 7 of their 183 stable charges (4%).", "lines": [{"line": "Ge 2p", "atom": "Ge1", "which": "the defect's own Ge", "neighbours_in_r²SCAN": "2 O at 1.96 to 1.99 Å", "Bader_charge_in_r²SCAN_e": 0.16, "against": "the line of Ge_Y(+1) in the same crystal", "shift_eV": {"r²SCAN": -3.74, "HSE06": -3.83, "PBEsol": -3.39}, "agreement_between_methods": "The three methods agree on the sign. They span 0.44 eV, or 12% of their mean size.", "parts_in_r²SCAN_eV": {"initial_state": -3.02, "screening": -0.72}, "alignment_and_images_included_in_r²SCAN_eV": -0.68, "reference_sites_in_r²SCAN": [{"neighbours": "4 O at 1.82 Å", "Bader_charge_e": 2.39}]}, {"line": "F 1s", "atom": "F2", "which": "the defect's own F", "neighbours_in_r²SCAN": "3 Y at 2.20 to 2.38 Å and 4 O at 2.75 to 2.82 Å", "Bader_charge_in_r²SCAN_e": -0.85, "against": "the line of F_O(+1) in the same crystal", "shift_eV": {"r²SCAN": -1.85, "HSE06": -1.89, "PBEsol": -1.7}, "agreement_between_methods": "The three methods agree on the sign. They span 0.19 eV, or 10% of their mean size.", "parts_in_r²SCAN_eV": {"initial_state": -1.73, "screening": -0.12}, "alignment_and_images_included_in_r²SCAN_eV": -0.7, "reference_sites_in_r²SCAN": [{"neighbours": "4 Y at 2.35 to 2.48 Å and 5 O at 2.87 to 3.02 Å", "Bader_charge_e": -0.86}]}, {"line": "Y 3d", "atom": "Y5", "which": "the Y whose bonds the defect changes most, or one of several such, which is on or near a site of its own, 2.2 Å from the nearest part of the defect", "neighbours_in_r²SCAN": "5 O at 2.19 to 2.38 Å and 1 F at 2.20 Å", "Bader_charge_in_r²SCAN_e": 2.22, "against": "the line of Y on the same kind of site in the perfect crystal", "note": "With the hole the lowest empty level lies only 0.15 eV in PBEsol above the highest filled one, at this k-point. So some charge may have fallen towards that hole, or another final state may lie close by, and this shift is less sure.", "shift_eV": {"r²SCAN": -0.55, "HSE06": -0.51, "PBEsol": -0.55}, "shift_from_the_mean_line_of_all_its_sites_eV": {"r²SCAN": -0.47, "HSE06": -0.43, "PBEsol": -0.48}, "agreement_between_methods": "The three methods agree on the sign. They span 0.04 eV, or 7% of their mean size.", "parts_in_r²SCAN_eV": {"initial_state": -0.41, "screening": -0.14}, "alignment_and_images_included_in_r²SCAN_eV": -0.45, "reference_sites_in_r²SCAN": [{"is_this_atom's": true, "share": 0.25, "neighbours": "6 O at 2.28 Å", "Bader_charge_e": 2.21, "shift_from_the_mean_eV": 0.08}, {"share": 0.75, "neighbours": "6 O at 2.25 to 2.33 Å", "Bader_charge_e": 2.2, "shift_from_the_mean_eV": -0.03}]}], "structure_in_r²SCAN": {"shape": "One Ge lies 0.92 Å from a 6-fold site of Y, with 2 O at 1.96 to 1.99 Å. One F lies 0.86 Å from a 4-fold site of O, with 3 Y at 2.20 to 2.38 Å and 4 O at 2.75 to 2.82 Å. Those two atoms are 2.89 Å apart. The site of Y that holds Ge is of kind 2 of 2, which has 6 O at 2.25 to 2.33 Å in the perfect crystal.", "largest_force_eV_per_Å": 0.03, "triplet_above_the_closed_shell_at_this_structure_and_k_point_eV": 1.29, "nearest_and_most_shifted_atoms": {"columns": "atom, x, y and z (Å from the defect's middle), Bader charge (e), and initial-state shift (eV; F 1s, Ge 2p, O 1s and Y 3d) from its own site in the perfect crystal, or for one of the defect's own atoms from its reference", "rows": ["Ge1 0.950 -0.598 -0.912 +0.16 -3.02", "F2 -0.949 0.598 0.912 -0.85 -1.73", "O3 1.939 -0.157 -2.546 -1.41 -0.08", "O4 1.944 -2.181 -0.226 -1.41 -0.09", "Y5 -2.067 -1.263 1.288 +2.22 -0.41", "Y6 0.820 1.888 1.274 +2.15 -0.39", "Y7 -1.979 1.503 -1.035 +2.21 -0.23", "O8 -3.367 -0.098 -0.196 -1.47 -0.39", "O9 -0.560 3.089 -0.207 -1.48 -0.37", "O10 -0.925 2.725 2.712 -1.46 -0.58", "O11 -3.088 0.342 2.725 -1.46 -0.54", "O12 -1.150 0.658 -2.842 -1.44 -1.00", "Y13 3.239 -1.001 1.232 +2.12 -0.58", "Y14 3.254 1.467 -1.608 +2.14 -0.53", "O15 1.817 0.299 2.466 -1.47 -0.44", "O16 -1.171 -2.911 0.165 -1.45 -1.00", "O17 -0.716 -2.691 -3.243 -1.43 -1.26", "Y18 -1.968 -1.104 -3.944 +2.21 -0.77", "Y19 -1.942 -3.727 -1.712 +2.20 -0.65", "Y20 0.645 -4.131 -4.004 +2.19 -0.62"]}, "references": {"F_O(+1)": "One F lies on a 4-fold site of O, with 4 Y at 2.35 to 2.48 Å and 5 O at 2.87 to 3.02 Å.", "Ge_Y(+1)": "One Ge lies on a 6-fold site of Y, with 4 O at 1.82 Å. The site of Y that holds Ge is of kind 2 of 2, which has 6 O at 2.25 to 2.33 Å in the perfect crystal."}, "primitive_cell_Å": ["5.3045 5.3045 5.3045", "5.3045 -5.3045 -5.3045", "-5.3045 5.3045 -5.3045"], "supercell_matrix": [[-1, 1, 0], [0, -1, 1], [1, 2, 1]], "nearest_image_Å": 15}, "run_times": ["r²SCAN relaxation in VASP, with core levels and a triplet's single point, 3 runs (160 atoms): 1,073 to 2,212 s each on 16 vCPUs (AMD EPYC).", "r²SCAN relaxation of the perfect cell in VASP, with core levels (160 atoms): 748 s on 16 vCPUs (AMD EPYC).", "r²SCAN single point in VASP, and its Bader charges in critic2, 4 runs (160 atoms): 571 to 1,003 s each on 16 vCPUs (AMD EPYC, Intel Xeon).", "r²SCAN single points without a core hole and with each, in VASP, from a semilocal warm-up, 5 runs (160 atoms): 903 to 5,320 s each on 16 vCPUs (AMD EPYC, Intel Xeon).", "HSE06 single point without a core hole, in VASP, from a semilocal warm-up, 4 runs (160 atoms): 2,624 to 5,679 s each on 16 vCPUs (AMD EPYC, Intel Xeon).", "HSE06 single point with a core hole, in VASP, from a semilocal warm-up, 8 runs (160 atoms): 2,906 to 4,831 s each on 16 vCPUs (AMD EPYC, Intel Xeon).", "PBEsol single points without a core hole and with each, in VASP, from a semilocal warm-up, 5 runs (160 atoms): 345 to 1,553 s each on 16 vCPUs (AMD EPYC).", "PBEsol single point without a core hole, in VASP, from a semilocal warm-up (160 atoms): 372 s on 16 vCPUs (AMD EPYC)."]}